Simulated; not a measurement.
{"formula": "RhIr3", "space_group": "Pm-3m", "property": "optical response and colour of a metal", "method": {"name": "r²SCAN", "program": "dft", "known_error": "In our tests on 21 metals, its reflectance near 633 nm missed the measured one by 4 percentage points in the median, but by 19 to 28 in copper, TiN and AuAl₂, and in an earlier test by 38 in VN."}, "notes": ["The spectrum is that of independent particles, without local fields or spin–orbit coupling. The free electrons' damping isn't calculated, but taken as 0.1 eV. The transitions between bands are smeared by 0.1 eV, and their lifetimes, which would smooth peaks and dips, are left out.", "A reflectance is a flat surface's at normal incidence, and the colour is that of its mirror reflection in daylight. They and ε are means over polarisations. The film is free-standing and has that mean ε, and the sunlight is AM1.5G. The sphere is far smaller than the wavelength, and a value for a range is a mean over photon energy.", "The lowest plasmon is taken as the first energy at which ε₁ rises through zero with an ε₂ under 2, or under 5 if that zero is sharp."], "values": {"unscreened_plasma_energy_of_free_electrons_eV": 10.01, "lowest_plasmon_eV": null, "interband_onset_eV": null, "reflectance_percent": {"450 nm": 77, "550 nm": 76, "633 nm": 76, "650 nm": 76}, "permittivity_at_633_nm": {"ε1": -26, "ε2": 39}, "interband_ε2": {"0.5 eV": 90, "0.75 eV": 64, "1 eV": 48, "1.25 eV": 42, "1.5 eV": 39, "2 eV": 37, "3 eV": 17, "5 eV": 4.9}, "plasmonic_quality_−ε1/ε2_at_633_nm": 0.67, "colour_CIELAB": {"L*": 90, "a*": 0, "b*": 0, "C*": 0}, "sunlight_absorbed_by_an_opaque_piece_percent": 19, "daylight_through_a_10_nm_film_percent": 9, "absorption_of_a_small_sphere_in_water_um2_per_um3": {"400 to 700 nm": 6.5, "700 to 1350 nm": 1.8}, "mean_interband_ε2_from_800_to_2500_nm": 53}, "structure": {"cell": {"a": 3.832}, "sites": [["Rh", "1a", 0, 0, 0], ["Ir", "3c", 0, 0.5, 0.5]], "relaxed_in": "r²SCAN", "starting_structure": "a calculated one from the Materials Project"}, "ground_state": {"method": "r²SCAN", "program": "dft", "energy_above_hull_meV_per_atom": 10, "magnetic_order": "none"}, "notes_on_the_results": {"notes": ["The mean ε₁ first rises through zero at 7.99 eV, but with an ε₂ of 3.1 that is too damped to count as a plasmon. With such a loss a zero counts only if its width is under a fifth of its energy, and this one's width is 5.43 eV. The mean ε has no plasmon up to 24 eV.", "The mean ε₂ of the transitions between bands is already over 1 at 0.3 eV, the lowest energy that is looked at, so no onset is given.", "The absorption of a small sphere of it in water has no strong, clear peak between 0.5 and 5 eV, but rises to 42 μm² per μm³ by 5 eV. The sphere's plasmon needs ε₁ near −3.5 and a small ε₂.", "The remaining notes are on the crystal's structure and ground state.", "Another structure of this formula, one from the Materials Project in space group I4/mmm, lies 9 meV per atom below the crystal."]}, "run_times": {"this_property": ["r²SCAN single point with independent-particle optics (4 atoms, 11×11×11 k-mesh, 75 bands, k·p interpolation between the k-points): 41 s on 4 vCPUs (AMD EPYC)."]}}